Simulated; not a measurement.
{"formula": "YScGeO5", "space_group": "C2/c", "property": "relaxed structure and formation energy", "method": {"name": "r²SCAN", "program": "dft", "known_error": "On oxides and halides in our tests, it missed measured formation enthalpies by 0.07 eV per atom and volumes by 1% on average. Its competing phases and elements may have used one too. Put on one zero, their energies agreed within 0.13 meV per atom in nine of ten, but about one magnetic run in fifty ended in another state."}, "notes": ["A learned potential took the relaxation's first steps, and DFT finished it. No distortion of lower symmetry was looked for, except any that an order of spins or orbitals brings, so the crystal may be unstable against one.", "The hull is built from a list of measured and predicted phases of these elements, in the same method. Most of those were relaxed by a learned potential and then loosely by DFT, which in a few left the potential's cell as it was.", "In our tests the cohesive energies of 22 transition metals missed by 0.4 eV per atom on average, and a compound carries its elements' errors in proportion.", "A label such as O1 counts that element's sites, in the structure's order.", "Our list of phases has no other structure of this formula, so none was compared.", "The gap in r²SCAN is typically 20 to 30% too narrow, by our tests."], "structure": {"cell": {"a": 6.731, "b": 9.06, "c": 7.179, "beta": 112.46}, "sites": [["Y", "4e", 0, 0.3275, 0.25], ["Sc", "4a", 0, 0, 0], ["Ge", "4e", 0, 0.6734, 0.25], ["O", "4e", 0, 0.0949, 0.25], ["O", "8f", 0.1213, 0.2156, 0.6225], ["O", "8f", 0.1705, 0.4493, 0.9287]], "relaxed_in": "r²SCAN", "before_relaxation": {"source": "a calculated one from the Alexandria database", "space_group": "C2/c", "cell": {"a": 6.824, "b": 9.141, "c": 7.27, "beta": 112.84}, "sites": [["Y", "4e", 0, 0.3263, 0.25], ["Sc", "4a", 0, 0, 0], ["Ge", "4e", 0, 0.6721, 0.25], ["O", "4e", 0, 0.0933, 0.25], ["O", "8f", 0.1192, 0.2168, 0.6208], ["O", "8f", 0.1714, 0.4518, 0.9271]]}}, "values": {"formation_energy_eV_per_atom": -3.099, "energy_above_hull_meV_per_atom": 69, "cohesive_energy_eV_per_atom": 6.38, "band_gap_eV": 4.31, "gap_is_direct": true, "least_direct_gap_eV": 4.31, "density_g_per_cm3": 4.7, "volume_Å3_per_atom": 12.64, "magnetic_order": "none", "dimensions_of_bonding": 3, "is_polar": false, "nearest_neighbours_Å": {"Ge–O": 1.75, "Sc–O": 1.99, "Y–O": 2.11}, "neighbours": {"Y": "7 O (1 at 2.11 and 6 at 2.39 to 2.68 Å) [2 more O at 3.14 Å]", "Sc": "6 O (2 at 1.99, 2 at 2.13 and 2 at 2.17 Å) [ScO₆ octahedron, angles 81 to 99°]", "Ge": "4 O (2 at 1.75 and 2 at 1.76 Å) [GeO₄ tetrahedron, angles 101 to 116°]", "O1": "2 Sc at 1.99 Å and 1 Y at 2.11 Å", "O2": "1 Ge at 1.76 Å, 1 Sc at 2.17 Å and 2 Y at 2.39 and 2.68 Å", "O3": "1 Ge at 1.75 Å, 1 Sc at 2.13 Å (Ge–O–Sc 130°) and 1 Y at 2.43 Å"}, "shortest_distances_of_other_pairs_Å": {"Y–Ge": 3.13, "Sc–Ge": 3.46, "Y–Sc": 3.47, "Sc–Sc": 3.59}, "lowest_mixture_of_other_formulas": [{"formula": "Y2Ge2O7", "space_group": "Fd-3m", "share_of_atoms": 0.688, "formation_energy_eV_per_atom": -2.854, "structure_is_from": "the Materials Project"}, {"formula": "Sc2O3", "space_group": "Ia-3", "share_of_atoms": 0.312, "formation_energy_eV_per_atom": -3.857, "structure_is_from": "the Materials Project"}], "energy_above_that_mixture_meV_per_atom": 69}, "notes_on_the_results": {"notes": ["Through its 7 O, Y shares edges with 2 Y, 4 Sc and 1 Ge, and corners with 4 Ge. Through its 6 O, Sc shares edges with 4 Y, and corners with 2 Sc (Sc–O–Sc 129°) and 4 Ge. Through its 4 O, Ge shares an edge with 1 Y, and corners with 4 Y and 4 Sc.", "The formation energy is relative to hcp Y (ferromagnetic in r²SCAN, unlike the real metal; the moments lower that metal by about 40 meV per Y atom), hcp Sc (ferromagnetic in r²SCAN, unlike the real metal; the moments lower that metal by about 40 meV per Sc atom), diamond Ge and O₂ molecules.", "No moments survive from a start with parallel spins.", "The band gap is direct, at Γ."]}, "run_times": {"relaxation_and_ground_state": ["The learned potential PET-MAD, first guess at the structure, which DFT may not use (16 atoms): 10 s on 4 vCPUs (Intel Xeon).", "r²SCAN single point (16 atoms, 48 k-points, spin-polarised): 14 s on 4 vCPUs (AMD EPYC).", "r²SCAN single point (16 atoms, 192 k-points): 10 s on 16 vCPUs (AMD EPYC).", "r²SCAN relaxation (16 atoms, 48 k-points, 5 steps): 8 s on 16 vCPUs (AMD EPYC).", "r²SCAN single point with band energies (16 atoms, 48 k-points, bands at 116 k-points): 11 s on 16 vCPUs (AMD EPYC).", "r²SCAN single point with band energies (16 atoms, 48 k-points, bands at 5 k-points): 10 s on 4 vCPUs (AMD EPYC).", "Together these used 10 vCPU-minutes."]}}